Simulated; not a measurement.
{"formula": "Y4Zr", "space_group": "I4/m", "property": "Bader charges", "method": {"name": "r²SCAN, with Bader's analysis of the density", "program": "our DFT code", "known_error": "In our tests on over 100 crystals, our DFT code's and VASP's mean charges of an element differed by 0.01 e in the median, and by about 0.3 e at most, in perchlorates, where our DFT code's match a calculation with all the electrons."}, "notes": ["Sites are numbered by element in the order of the structure's list, and are given only where an element's atoms differ by 0.05 e or more.", "A Bader charge is not an oxidation state: in a salt it's usually smaller, and in an alloy it also counts how the atoms share the space.", "Our own script averages the atoms' charges, and gives any maximum of the density on a bond between two like atoms of a non-metal or metalloid to those atoms."], "caution": "Some of these results are doubtful; see the notes after them.", "values": {"mean_charges_e": null}, "structure": {"cell": {"a": 7.855, "c": 4.981}, "sites": [["Y", "8h", 0.2063, 0.3965, 0], ["Zr", "2a", 0, 0, 0]], "relaxed_in": "r²SCAN", "starting_structure": "a calculated one from the Alexandria database"}, "ground_state": {"method": "r²SCAN", "program": "our DFT code", "energy_above_hull_meV_per_atom": 136, "magnetic_order": "ferromagnetic"}, "notes_on_the_results": {"notes": ["A run for this analysis departs from the ground state's: a moment differs by 0.40 μB. So one of the two isn't converged, or they are in different states. For that reason its figures, which follow, don't count as the crystal's values.", "Bader charges, in e, as each element's mean: Y +0.57 and Zr −2.26.", "The density has maxima away from the nuclei, whose 0.03 electrons per formula unit belong to no atom.", "Where an element's atoms differ, their charges by site are: Y +0.53 to +0.60.", "The atoms' regions have mean volumes, in Å³, of: Y 26.1 and Zr 49.2.", "The remaining notes are on the crystal's structure and ground state.", "DFT often gives a metal weak moments that the real one lacks, so this one's may not be real.", "Relaxing the crystal in its magnetic order failed or led to another order, so its structure is not its own minimum.", "A distortion to a lower symmetry strains the crystal by up to 1.2% and shifts atoms by up to 0.05 Å, which is averaged out in the structure that is given."]}, "run_times": {"this_property": ["Our DFT code, r²SCAN single point with Bader charges, 2 runs (20 atoms, 160 k-points, spin-polarised): 3.5 to 6.6 min each on 16 vCPUs (AMD EPYC)."]}}